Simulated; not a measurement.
{"formula": "Sr3IO6", "space_group": "R-3", "property": "spin–orbit splittings at the band edges", "method": {"name": "r²SCAN with spin–orbit coupling", "program": "dft", "known_error": "In our tests on 11 semiconductors with no atom heavier than tellurium, r²SCAN's split-off energies were typically 5% under the measured ones (in Carrier and Wei, arXiv:cond-mat/0403409), while its gaps are usually too narrow, and its spin splittings have had only one test against measurement (Sakano et al., arXiv:1205.3005)."}, "notes": ["The bands, and so the gap, were made self-consistent with spin–orbit coupling, with no atom moved.", "The crystal has an inversion, which with time reversal keeps every level twofold, so no band's spins are split.", "Coordinates of k are in the reciprocal axes of the conventional cell.", "The remaining notes are on the crystal's structure and ground state.", "The gap in r²SCAN is typically 20 to 30% too narrow, by our tests."], "values": {"r²SCAN_gap_without_the_coupling_eV": 1.2, "r²SCAN_gap_with_the_coupling_eV": 1.2, "valence_top_at": "near k = (0, 1, 0.47)", "conduction_bottom_at": "Γ", "valence_spin_splitting_meV": 0, "valence_spin_splitting_coefficient_α_eV_Å": 0, "conduction_spin_splitting_meV": 0, "conduction_spin_splitting_coefficient_α_eV_Å": 0}, "structure": {"cell": {"a": 9.966, "c": 11.683}, "sites": [["Sr", "18f", 0.0397, 0.2737, 0.2093], ["I", "3a", 0, 0, 0], ["I", "3b", 0, 0, 0.5], ["O", "18f", 0.0244, 0.1645, 0.9046], ["O", "18f", 0.0275, 0.195, 0.4059]], "relaxed_in": "r²SCAN", "starting_structure": "a calculated one from the Alexandria database"}, "ground_state": {"method": "r²SCAN", "program": "dft", "energy_above_hull_meV_per_atom": 96, "magnetic_order": "none"}, "notes_on_the_results": {"notes": ["Without the coupling, neither edge is a threefold level that lies clear of the other bands, so no split-off energy is given."]}, "run_times": {"this_property": ["r²SCAN+SOC single point with band energies (20 atoms, 32 k-points, with a search for the band edges over many further k-points): 12 s on 16 vCPUs (Intel Xeon)."]}}